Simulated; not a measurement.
{"formula": "WSe2", "space_group": "P-6m2", "property": "band gap under pressure", "method": {"name": "r²SCAN+rVV10, from cells of slightly less and more volume with the shape and atoms relaxed, at 0 K", "program": "dft", "known_error": "In our tests of r²SCAN on nine mostly stiff crystals without moments, the gap's dE/d ln V was on average 1.0 eV from the measured one and its dE/dP 7 meV per GPa, though a soft crystal's error per GPa can be many times that."}, "notes": ["Its molecules, chains or layers are only weakly bound to one another, so the modulus, and any slope per GPa, is rough.", "The slopes leave out spin–orbit coupling, which can change them.", "The remaining notes are on the crystal's structure and ground state.", "The gap in r²SCAN+rVV10 is typically 20 to 30% too narrow, by our tests.", "With spin–orbit coupling a gap in r²SCAN+rVV10 is usually too narrow, so it needn't be nearer the real one than the gap without."], "caution": "Some of these results are doubtful; see the notes after them.", "structure": {"cell": {"a": 3.303, "c": 26.503}, "sites": [["W", "1a", 0, 0, 0], ["W", "1d", "1/3", "2/3", 0.5], ["W", "2g", 0, 0, 0.2517], ["Se", "2g", 0, 0, 0.4372], ["Se", "2h", "1/3", "2/3", 0.0628], ["Se", "2i", "2/3", "1/3", 0.1889], ["Se", "2i", "2/3", "1/3", 0.3145]], "relaxed_in": "r²SCAN+rVV10", "starting_structure": "a calculated one from the Open Quantum Materials Database"}, "values": {"gap_slope_with_pressure_meV_per_GPa": -96.8, "gap_slope_with_log_volume_eV": 3.43, "least_direct_gap_slope_with_log_volume_eV": -0.36, "hydrostatic_bulk_modulus_GPa": 35.4}, "measured": ["Measured on WSe2 (P63/mmc): bulk modulus 72 GPa."], "ground_state": {"method": "r²SCAN+rVV10", "program": "dft", "energy_above_hull_meV_per_atom": 5, "band_gap_eV": 1.18, "band_gap_with_spin_orbit_eV": 1.06, "magnetic_order": "none"}, "notes_on_the_results": {"notes": ["With 2% less and more volume (steps of 0.02 in ln V), and the shape and atoms relaxed, the pressure changes by +0.80 and −0.62 GPa, which is a bulk modulus of 35.4 GPa. Each 1% of volume changes a by 0.10% and c by 0.80%.", "The r²SCAN+rVV10 gap changes by −70 meV when squeezed and by +67 meV when stretched, so dE/d ln V is 3.43 eV and dE/dP is −96.8 meV per GPa.", "The least direct gap changes by +5 meV when squeezed and by −9 meV when stretched, so its dE/d ln V is −0.36 eV and its dE/dP is 10.1 meV per GPa. The two sides differ, so that slope is rough.", "A slope of under 1 eV in the volume is within the method's error, so even its sign is unsure.", "The remaining notes are on the crystal's structure and ground state.", "The crystal lies 5 meV per atom above another structure of this formula, a measured one (COD 9012193) in space group P6_3/mmc."]}, "run_times": {"this_property": ["r²SCAN+rVV10 relaxation in a fixed cell, 5 runs (12 atoms, 242 k-points): from 11 s (1 step) to 27 s (3 steps) on 16 vCPUs, summing to 84 s.", "r²SCAN+rVV10 single point with band energies, 3 runs (12 atoms, 49 k-points, bands at 33 k-points): 16 to 18 s each on 4 vCPUs (AMD EPYC), summing to 51 s.", "Together these used 26 vCPU-minutes."]}}